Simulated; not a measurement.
{"formula": "Ti5Al2Sn", "space_group": "I4/mmm", "property": "Mössbauer parameters", "of": {"nucleus": "119Sn"}, "method": {"name": "r²SCAN", "program": "dft", "known_error": "In our tests its isomer shifts missed 27 measured ones by 0.12 mm/s on average, and its splittings were typically a quarter off, and too large for tin(II)."}, "notes": ["The parameters are for atoms at rest. Velocities are for the γ ray of 23.87 keV. The splitting has the sign of eQVzz, for the excited level's tabulated quadrupole moment Q of −132 mb (Stone, IAEA, INDC(NDS)-0833, 2021).", "The hyperfine field rests on the calculated magnetic order, leaves out its orbital and dipolar parts, and isn't given as a value. At Sb in Pd₂MnSb it was 15% too large (Phys. Rev. C 13, OSTI 7362589).", "The isomer shift is against CaSnO₃ or SnO₂, from the density at the nucleus by a straight line that is fitted to the measured shifts of 27 sites. How well it ranks similar crystals hasn't been tested.", "Spin–orbit coupling is left out, which can move the gradients at and beside Sn. In our tests it moved some heavy elements' by next to nothing, and Bi's in Bi₂Se₃ by over half.", "The gradients are those of the magnetic state, whose order, uneven filling of the orbitals or slight distortion can give a site a gradient or an asymmetry that the structure's symmetry forbids."], "caution": "The crystal's structure or ground state is in some doubt; see the notes after the results.", "structure": {"cell": {"a": 4.05, "c": 16.57}, "sites": [["Ti", "2a", 0, 0, 0], ["Ti", "8g", 0, 0.5, 0.1311], ["Al", "4e", 0, 0, 0.2489], ["Sn", "2b", 0, 0, 0.5]], "relaxed_in": "r²SCAN", "starting_structure": "a calculated one from the Alexandria database"}, "values": {"sites": {"Sn": {"isomer_shift_mm_per_s": 1.48, "quadrupole_splitting_mm_per_s": -0.09, "Vzz_1e21_V_per_m2": 1.03, "asymmetry": 0, "Vzz_axis": "along c", "contact_hyperfine_field_T": null}}}, "ground_state": {"method": "r²SCAN", "program": "dft", "energy_above_hull_meV_per_atom": 12, "magnetic_order": "antiferromagnetic", "kind_of_order_is_decided_in_this_method": false}, "notes_on_the_results": {"notes": ["At Sn the calculation gives a contact hyperfine field of zero.", "By Löwdin's projections, Sn's valence shell holds 1.34 s and 3.38 p electrons, of which the p orbital along the axis of Vzz holds 1.13 electrons, and the two across it 1.12 each on average. These counts move charge from anions to cations, so they compare only between sites with like neighbours, and to about 0.03 electron. In our tests an imbalance of under 0.2 electron followed the gradient poorly. In a few test crystals an s electron was worth about +3.6 mm/s of shift, and a p electron −0.4.", "The remaining notes are on the crystal's structure and ground state.", "The magnetic order is undecided, since the lowest states are too close to rank with confidence. DFT often gives a metal weak moments that the real one lacks, so this one's may not be real."]}, "run_times": {"this_property": ["r²SCAN single point with electric field gradients, 2 runs (8 atoms, spin-polarised): 60 s (1,600 k-points) and 1.9 min (3,087 k-points) on 16 vCPUs (AMD EPYC).", "r²SCAN single point (8 atoms, 784 k-points, spin-polarised): 42 s on 16 vCPUs (AMD EPYC).", "Together these used 58 vCPU-minutes."]}}